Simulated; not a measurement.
{"formula": "MnIrO4", "space_group": "I4_1md", "property": "magnetic moments under pressure", "method": {"name": "r²SCAN+U (U = 1.7 eV on Mn), from cells of slightly less and more volume with the shape and atoms relaxed, at 0 K", "program": "dft", "known_error": "In our tests of r²SCAN on three strongly magnetic metals, the net moment's fall with pressure was within 12% of the measured one in two of them, but three times too small in YFe₂, and in 29 crystals whose d ln m/d ln V was 1 or more, another meta-GGA found no magnetic order in half, and typically differed by a factor of two in the rest."}, "notes": ["The values leave out spin–orbit coupling.", "The remaining notes are on the crystal's structure and ground state.", "The magnetic orders were compared without spin–orbit coupling, which is strong on Ir, and can change which is lowest.", "r²SCAN+U can choose the wrong magnetic order, or give one to a crystal that really has none."], "caution": "The crystal's structure or ground state is in some doubt; see the notes after the results.", "structure": {"cell": {"a": 6.347, "c": 6.043}, "sites": [["Mn", "4a", 0, 0, 0], ["Ir", "4a", 0, 0, 0.4971], ["O", "8b", 0, 0.1949, 0.7531], ["O", "8b", 0, 0.1943, 0.2397]], "relaxed_in": "r²SCAN+U (U = 1.7 eV on Mn)", "starting_structure": "a calculated one from the Alexandria database"}, "values": {"log_moment_slope_with_log_volume": 2.81, "hydrostatic_bulk_modulus_GPa": 182}, "ground_state": {"method": "r²SCAN+U", "program": "dft", "energy_above_hull_meV_per_atom": 16, "magnetic_order": "ferrimagnetic", "kind_of_order_is_decided_in_this_method": false}, "notes_on_the_results": {"notes": ["With 2% less and more volume (steps of 0.02 in ln V), and the shape and atoms relaxed, in the same magnetic order, the pressure changes by +3.88 and −3.41 GPa, which is a bulk modulus of 182 GPa. Each 1% of volume changes a by 0.38% and c by 0.25%.", "The integral of the spin density's size, which is 0.77 μB per atom, changes by −5.53% when squeezed and by +5.70% when stretched, so d ln m/d ln V is 2.81. The net moment changes by −0.007 and +0.001 μB per formula unit.", "The remaining notes are on the crystal's structure and ground state.", "The magnetic order is undecided, since the lowest states are too close to rank with confidence.", "The crystal comes out as a metal with its U, which suits insulators: a U favours moments, and an order of charges or orbitals that would open a gap can be missed.", "Spin–orbit coupling takes the ground state's density of states at the Fermi level from 0.31 to 0.40 per eV per atom."]}, "run_times": {"this_property": ["r²SCAN+U relaxation in a fixed cell, 7 runs (12 atoms, 9×9×9 k-mesh, spin-polarised): from 17 s (3 steps) to 66 s (5 steps) on 16 vCPUs, summing to 5.6 min."]}}